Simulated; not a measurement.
{"material": "A free film of polar orthorhombic (Pca2₁) ZrO2 with (110) faces, 8 layers of cations thick, at its crystal's own lattice, with 3 × (NH3 taken up) on each face of the cell", "series": ["A free film of polar orthorhombic (Pca2₁) ZrO2 with (110) faces, 8 layers of cations thick, at its crystal's own lattice, with both faces ended alike. What changes is the ending.", "A free film of a compound in the phase polar orthorhombic (Pca2₁) with (110) faces, 8 layers of cations thick, at its crystal's own lattice, with 3 × (NH3 taken up) on each face of the cell. What changes is the compound.", "A free film of ZrO2 with faces that come from the fluorite cube's {110}, 8 layers of cations thick, at its crystal's own lattice, with 3 × (NH3 taken up) on each face of the cell. What changes is the phase and its face.", "A free film of polar orthorhombic (Pca2₁) ZrO2 with (110) faces, 8 layers of cations thick, at its crystal's own lattice, with n × (NH3 taken up) on each face of the cell. What changes is the number n."], "method": "Plane-wave PAW DFT in VASP 6.6.1, with static nuclei and a 600 eV cutoff, on a neutral periodic film of Zr16O32H18N6 with 14 Å of vacuum and a dipole correction. It was cut from the crystal's r²SCAN+rVV10 structure (indexed on a cell of 5.273, 5.062 and 5.085 Å at 90.0°, 90.0° and 90.0°), with a face of 5.085 × 7.310 Å at 90.0°. Energies are on a 2×1 k-mesh that is shifted off Γ. Levels are on a 2×2 one with Γ, which can miss a band's edge, and so are HSE06's energies, as differences from r²SCAN+rVV10's. One-shot HSE06 is HSE06's energy and levels on r²SCAN+rVV10's orbitals, without self-consistency. There is no vibrational energy, substrate or electrode. The learned potential PET-MAD, with an electrostatic term of ours, relaxed 1117 arrangements of a face on 1 cut of the crystal, with the inside held, and then 48 whole films. With its steps, r²SCAN+rVV10 relaxed 3 structures, and this is the lowest that keeps the phase. The others ended +0.05 and +0.06 eV from it. No larger cell was searched, and no other phase unless the film fell into it. Every atom was free, with no symmetry. The other functionals' values are single points on that structure and on its crystal's. By our own marks, a film keeps its phase if at most a twentieth of its middle layers' bonds break, as few are new, and as vectors they lie within 0.35 Å of the crystal's on average. A bond that moves by over 1.2 Å counts as broken.", "known_errors": ["r²SCAN+rVV10's adsorption energies of water, with no vibrations, against 10 heats measured on oxides' powders: 39% off on average (our mark is 25%), and 10 are too large in size; the changes between them are 59% off (mark 50%), and 26 of 33 go the right way. This missed our marks.", "r²SCAN+rVV10's adsorption energies of water and ammonia, with no vibrations, against 6 from thermal desorption off single faces of TiO2 and MgO: 24% off on average (our mark is 25%), and 5 are too large in size; the changes between them are 40% off (mark 50%), and 6 of 6 go the right way. This met our marks.", "r²SCAN+rVV10's surface energies with water, against 7 measured on powders: 62% off on average (our mark is 25%), and 0 are too large in size; the changes between them are 92% off (mark 50%), and 13 of 17 go the right way. This missed our marks.", "The crystals' ionisation energies in HSE06, one-shot or self-consistent, against 9 from photoemission on oxides and GaN: 7% off on average (our mark is 10%), and 3 are too large in size; the changes between them are 71% off (mark 50%), and 24 of 27 go the right way. This missed our marks.", "A search with twice the effort, from another seed, found a lower form, by over 0.02 J/m², in 3 of 34 films with an ending or moved ions that keep their phase. The largest gain was 0.09 J/m², or 8% of their mean surface energy.", "The records give the forms so found, but a film with no such start may have missed as much.", "With hydrogen on the faces, the levels depend on which of several nearly tied arrangements is lowest. In 33 of our first 94 watered films with several forms, those within 0.1 eV of each other differed by over 0.5 eV in the vacuum's step, and by up to 1.9 eV, or 30% of an ionisation energy.", "In PBEsol, Quantum ESPRESSO's energies for each area differ from VASP's by 1.1% on average, in 82 of our bare films.", "On average over the 319 of our bare ZrO2 films that had both, one-shot HSE06 differs from self-consistent HSE06 by 0.2% in the energy for each area, +0.05 eV (+0.6%) in the ionisation energy and +0.12 eV (+2.4%) in the gap."], "doubts": ["Some of these results are doubtful; see the notes after them."], "thickness_at_the_crystal's_density_nm": 1.46, "r²SCAN+rVV10_phase": "Of the 78 bonds that its middle has as cut, it has broken 0, and it has made 0 new. As vectors they lie 0.05 Å from the crystal's. The coordination there is 6.8. So it keeps its phase.", "energies": {"about": "The film's energy over that of its crystal and the gases, for the area of its two faces, so it's their mean. The cell takes up 6 NH3, as free molecules at 0 K.", "surface_energy_J_per_m2": {"r²SCAN+rVV10": 0.319, "r²SCAN": 0.288, "PBEsol": 0.194, "LDA": -0.016, "one-shot HSE06": 0.323, "spread_as_percent_of_the_main_value": 106}, "the_compound's_usual_phase": "monoclinic (P2₁/c)", "the_film's_energy_over_that_phase's_crystal_and_the_gases_meV_per_cation": {"r²SCAN+rVV10": 127.3, "r²SCAN": 133.6, "PBEsol": 108.4, "LDA": 35.6, "one-shot HSE06": 156.0}, "its_own_crystal's_part_of_that_meV_per_cation": {"r²SCAN+rVV10": 34.8, "r²SCAN": 50.0, "PBEsol": 52.3, "LDA": 40.1, "one-shot HSE06": 62.4}, "coverage": "8.07 × (NH3 taken up) per nm²", "energy_of_the_change_from_the_bare_film_eV": {"for": "each (NH3 taken up)", "r²SCAN+rVV10": -1.211, "r²SCAN": -1.056, "PBEsol": -1.031, "LDA": -1.344, "one-shot HSE06": -0.935, "methods_agree_on_the_sign": "yes"}}, "r²SCAN+rVV10_stress": {"about": "The film's stress beyond its crystal's, as the mean of its two faces. It's positive where a face would shrink, and x is along the cell's first axis.", "surface_stress_N_per_m": {"xx": -1.74, "yy": 0.65, "xy": 0.0}}, "r²SCAN+rVV10_polarisation": {"cations'_mean_shift_against_the_anions_along_x_y_and_the_normal_A": {"in_the_crystal": [-0.289, 0.0, 0.0], "in_the_film's_middle": [-0.279, 0.0, 0.0]}, "about_that_shift": "The film's is the crystal's, plus the mean change in each middle cation's offset from the centre of the 8 anions that are its nearest in the unstrained crystal.", "that_shift_in_the_middle_along_the_crystal's_as_percent_of_it": 97}, "levels_eV": {"the_top's_vacuum_over_the_bottom's": {"r²SCAN+rVV10": 0.0, "r²SCAN": 0.01, "PBEsol": 0.01, "LDA": 0.01}, "about_the_edges": "Against the vacuum beside each face. The film's own edges are its last filled and first empty levels, wherever in the film they lie. The crystal's edges are those of the bulk, placed by the mean potential at the middle layers' cations, so they leave out surface states and confinement.", "the_film's_own_edges": {"r²SCAN+rVV10": {"top": {"ionisation_energy": 5.24, "electron_affinity": 0.96}, "bottom": {"ionisation_energy": 5.24, "electron_affinity": 0.96}, "gap": 4.28}, "one-shot HSE06": {"top": {"ionisation_energy": 5.94, "electron_affinity": 0.71}, "bottom": {"ionisation_energy": 5.94, "electron_affinity": 0.72}, "gap": 5.23}}, "the_crystal's_edges": {"r²SCAN+rVV10": {"top": {"ionisation_energy": 5.44, "electron_affinity": 1.05}, "bottom": {"ionisation_energy": 5.44, "electron_affinity": 1.06}, "gap": 4.38}, "one-shot HSE06": {"top": {"ionisation_energy": 6.18, "electron_affinity": 0.57}, "bottom": {"ionisation_energy": 6.18, "electron_affinity": 0.58}, "gap": 5.61}}, "change_in_the_crystal's_ionisation_energy_from_the_bare_film_as_the_faces'_mean": {"r²SCAN+rVV10": -0.67, "one-shot HSE06": -0.67, "methods_agree_on_the_sign": "yes"}}, "r²SCAN+rVV10_structure": {"about": "Coordinations are Hoppe's effective ones, with their weighted bond lengths. An anion's charge is Bader's, with its hydrogens'. A face's anions are those down to 1.2 Å under its outer layer of cations.", "space_group_within_0.05_A": "P2_1", "its_cut_leaves_two_like_faces": true, "the_crystal": {"coordination": 6.8, "bond_A": 2.148, "bader_charge_e": 2.68, "anions": ["4 O on 3 cations at 2.12 Å, -1.33 e", "4 O on 4 cations at 2.19 Å, -1.35 e"]}, "layers_of_cations_from_the_top": {"coordination": [6.3, 6.6, 6.8, 6.7, 6.7, 6.8, 6.6, 6.3], "bond_A": [2.135, 2.149, 2.144, 2.147, 2.147, 2.144, 2.149, 2.135], "bader_charge_e": [2.64, 2.67, 2.68, 2.68, 2.68, 2.68, 2.67, 2.64]}, "spacings_between_them_A": [1.503, 2.096, 1.576, 2.069, 1.575, 2.096, 1.503], "their_changes_from_the_crystal's_percent": [-6.1, 2.2, -1.6, 0.9, -1.6, 2.2, -6.1], "each_face's_anions_and_any_foreign_ones_inside": {"top": ["1 NH2 on 2 cations at 2.32 Å, -0.63 e", "1 NH3 on 0 cations, -0.01 e", "1 NH3 on 1 cation at 2.36 Å, +0.05 e", "4 O on 3 cations at 2.12 Å, -1.32 e", "1 OH on 1 cation at 2.07 Å, -0.72 e"], "bottom": ["1 NH2 on 2 cations at 2.32 Å, -0.63 e", "1 NH3 on 0 cations, -0.01 e", "1 NH3 on 1 cation at 2.36 Å, +0.05 e", "4 O on 3 cations at 2.12 Å, -1.32 e", "1 OH on 1 cation at 2.07 Å, -0.72 e"]}, "cell_A": [[5.085, 0.0, 0.0], [0.0, 7.31, 0.0], [0.0, 0.0, 33.9]], "fractional_positions": {"H": "0.2858 0.5409 0.7929; 0.0340 0.6029 0.7661; 0.8381 0.2864 0.7631; 0.5141 0.2610 0.7625; 0.6059 0.7593 0.7616; 0.7066 0.0824 0.7528; 0.2895 0.5180 0.7443; 0.1452 0.0428 0.7181; 0.2123 0.2583 0.7126; 0.7125 0.9846 0.2874; 0.6451 0.2001 0.2819; 0.7895 0.7244 0.2557; 0.2067 0.1605 0.2472; 0.1061 0.4838 0.2384; 0.0140 0.9821 0.2375; 0.3379 0.9564 0.2369; 0.5339 0.6393 0.2340; 0.7856 0.7012 0.2071", "N": "0.1757 0.5049 0.7691; 0.6848 0.2213 0.7494; 0.1282 0.1490 0.6989; 0.6284 0.0939 0.3011; 0.1848 0.0216 0.2506; 0.6756 0.7373 0.2309", "O": "0.7384 0.8078 0.7443; 0.4934 0.5141 0.6937; 0.9792 0.5054 0.6856; 0.6137 0.0084 0.6710; 0.1059 0.8086 0.6588; 0.4928 0.3009 0.6303; 0.9943 0.2700 0.6294; 0.5869 0.6897 0.6286; 0.4999 0.0051 0.5868; 0.0981 0.6052 0.5868; 0.0003 0.9816 0.5828; 0.6063 0.4852 0.5604; 0.1090 0.2793 0.5473; 0.4954 0.7799 0.5246; 0.6096 0.1561 0.5217; 0.9957 0.7601 0.5207; 0.4956 0.4826 0.4793; 0.1096 0.0867 0.4783; 0.9954 0.4628 0.4754; 0.6091 0.9634 0.4527; 0.1059 0.7576 0.4396; 0.5002 0.2612 0.4172; 0.5979 0.6375 0.4133; 0.9997 0.2377 0.4132; 0.0864 0.5528 0.3714; 0.4944 0.9729 0.3706; 0.9929 0.9419 0.3697; 0.6059 0.4343 0.3411; 0.1137 0.2344 0.3290; 0.4792 0.7374 0.3144; 0.9933 0.7288 0.3063; 0.2387 0.4353 0.2557", "Zr": "0.7425 0.7428 0.6850; 0.7342 0.2820 0.6814; 0.2445 0.5282 0.6410; 0.2547 0.0437 0.6367; 0.7483 0.2378 0.5790; 0.7449 0.7552 0.5750; 0.2460 0.0099 0.5321; 0.2448 0.5267 0.5289; 0.7448 0.7160 0.4711; 0.7459 0.2330 0.4678; 0.2450 0.4877 0.4250; 0.2482 0.0049 0.4210; 0.7548 0.1992 0.3633; 0.7444 0.7147 0.3590; 0.2344 0.9607 0.3186; 0.2424 0.5001 0.3151"}}, "notes_on_the_results": {"doubts": ["Some of its molecules are on no cation, and can turn at little cost, so its levels and the vacuum's step are those of just one of many nearly tied arrangements."]}, "run_times": ["a crystal's r²SCAN+rVV10 relaxation in VASP, with steps from PET-MAD, 2 runs (12 atoms): 274 to 1,361 s each on 16 vCPUs (AMD EPYC).", "a search of the faces with the learned potential PET-MAD, 5 runs (48 to 72 atoms): 100 to 1,052 s each on 16 vCPUs (AMD EPYC, Intel Xeon).", "a film's r²SCAN+rVV10 relaxation in VASP, with steps from PET-MAD, 4 runs (48 to 72 atoms): 347 to 1,065 s each on 16 vCPUs (AMD EPYC, Intel Xeon).", "relaxations with the learned potential PET-MAD, 4 runs (48 to 72 atoms): 34 to 105 s each on 8 vCPUs (AMD EPYC, Intel Xeon).", "a film's single points in VASP, in r²SCAN+rVV10, r²SCAN, PBEsol and the LDA, with Bader's charges by critic2, 2 runs (48 to 72 atoms): 791 to 1,088 s each on 16 vCPUs (AMD EPYC, Intel Xeon).", "a film's one-shot HSE06 single point in VASP, after one in r²SCAN+rVV10, 2 runs (48 to 72 atoms): 756 to 1,052 s each on 16 vCPUs (AMD EPYC).", "a crystal's single points in VASP, in r²SCAN+rVV10, r²SCAN, PBEsol and the LDA, with Bader's charges by critic2 (12 atoms): 159 s on 8 vCPUs (AMD EPYC).", "a crystal's one-shot HSE06 single point in VASP, after one in r²SCAN+rVV10, 3 runs (12 atoms): 171 to 278 s each on 8 vCPUs (AMD EPYC).", "a crystal's single points in VASP, in r²SCAN+rVV10, r²SCAN, PBEsol and the LDA, with Bader's charges by critic2, 2 runs (12 atoms): 179 to 240 s each on 16 vCPUs (AMD EPYC).", "a film's HSE06 single point in VASP, after one in r²SCAN+rVV10 (48 atoms): 3,651 s on 32 vCPUs (AMD EPYC).", "a crystal's HSE06 single point in VASP, after one in r²SCAN+rVV10 (12 atoms): 888 s on 32 vCPUs (AMD EPYC).", "a molecule's r²SCAN+rVV10 relaxation in VASP, and its single points in the other functionals (4 atoms): 344 s on 16 vCPUs (Intel Xeon)."]}